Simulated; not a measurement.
{"formula": "Ge3Te2Se", "space_group": "P-3m1", "property": "dielectric response", "method": {"name": "r²SCAN perturbation theory for the field, and r²SCAN+rVV10 finite displacements for the vibrations, at 0 K", "program": "dft", "known_error": "In our tests against measurements, in r²SCAN, electronic permittivities were typically 5% off (81 crystals)."}, "notes": ["The remaining notes are on the crystal's structure and ground state.", "With spin–orbit coupling a gap in r²SCAN+rVV10 is usually too narrow, so it needn't be nearer the real one than the gap without."], "caution": "Some of these results are doubtful; see the notes after them.", "values": {"static_permittivity": null, "electronic_permittivity": null, "ionic_permittivity": null, "refractive_index": null, "principal_refractive_indices": null, "birefringence": null, "reflectance_below_the_gap": null, "electronic_polarisability_Å3_per_formula_unit": null, "static_permittivity_tensor": null, "electronic_permittivity_tensor": null, "born_charges_e": null, "infrared_active_frequencies_cm-1": null, "permittivity_that_each_adds": null, "other_optical_frequencies_cm-1": null, "highest_polar_longitudinal_frequency_cm-1": null}, "structure": {"cell": {"a": 4.118, "c": 10.044}, "sites": [["Ge", "1a", 0, 0, 0], ["Ge", "2d", "1/3", "2/3", 0.3473], ["Te", "2d", "1/3", "2/3", 0.8261], ["Se", "1b", 0, 0, 0.5]], "relaxed_in": "r²SCAN+rVV10", "starting_structure": "a calculated one from the Materials Project"}, "ground_state": {"method": "r²SCAN+rVV10", "program": "dft", "energy_above_hull_meV_per_atom": 64, "magnetic_order": "none"}, "notes_on_the_results": {"notes": ["The numbers that follow are only as calculated, and are too unsure to count as results. In r²SCAN+rVV10 the least direct gap is only 0.15 eV, under our limit of 0.3 eV, below which the response to a field may not be converged.", "Electronic permittivity ε∞, with the ions held: 78.38 in the plane of a and b and 74.01 along c, with a mean of 76.93. Well below the gap and above the vibrations, the mean gives a refractive index of 8.771, and the birefringence is 0.251, with the lower index for a field along c. The least direct gap is only 0.15 eV in r²SCAN+rVV10, whose gaps are usually too narrow, so the electronic permittivity and the figures that grow with it may be too large. In our tests r²SCAN's ε∞ was 7% above measurement in GaAs, but 29% in Cu₂O, whose band edge has d states.", "Born charges in e, as means over directions: Ge1 +9.38, Ge2 +9.45, Te −9.00, Se −10.29.", "The static permittivity is too unsure to count as a result. A vibration at Γ is imaginary, at 111i cm⁻¹, so in r²SCAN+rVV10 the crystal would distort, unless zero-point motion or heat holds it. The ions' response holds only at a minimum. Moving the atoms along the vibration at 111i cm⁻¹ would lower the space group to Cm or C2, or further, depending on how its components are combined. From the electrons and the real vibrations alone, the static permittivity would be 78.7 in the plane of a and b and 74.1 along c, with a mean of 77.2. That leaves out a polar vibration that came out imaginary or at zero, so a real crystal's value may be far higher for a field along that vibration's dipole.", "Optical vibrations at Γ, without the longitudinal shift, in cm⁻¹: 111i* (×2), 100i*, 73 (×2), 88* (×2), 102, 116*, 117 (×2), 125* (×2), 171, 175*. Those marked * are infrared-active. The lowest optical vibration's kinetic energy is 58% Ge, 22% Se and 20% Te, and the highest one's 74% Ge and 19% Se. With the field that a long polar wave brings, the highest frequency in any direction is 175 cm⁻¹.", "By site, the lowest vibration's kinetic energy is 42% Ge2, 22% Se, 20% Te and 17% Ge1.", "Spin–orbit coupling closes the gap in r²SCAN+rVV10, so these values, which leave it out, may be far off.", "The remaining notes are on the crystal's structure and ground state.", "Another structure of this formula, one from OQMD in space group P3m1, lies 19 meV per atom below the crystal.", "In r²SCAN+rVV10, a gap as narrow as this crystal's is often half the real one, or less."]}, "run_times": {"this_property": ["r²SCAN+rVV10 finite-difference Γ-point phonons with their ground state (6 atoms, 243 k-points): 2.0 min on 4 vCPUs (Intel Xeon Platinum 8488C).", "r²SCAN DFPT permittivity and Born charges with their ground state (6 atoms, 243 k-points, 1,125-point k-mesh for the density and further k-points of its own for the field's response): 60 min on 4 vCPUs (Intel Xeon Platinum 8175M).", "Together these used 4.1 vCPU-hours."]}}